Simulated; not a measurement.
{"formula": "Ag4Ga2Al3", "space_group": "P3m1", "property": "electric field gradients and quadrupole couplings", "method": {"name": "r²SCAN", "program": "dft", "known_error": "In our tests on 74 crystals, 83 quadrupole couplings of various elements lay typically 10% from the measured ones, and within 25% four times in five, though small ones can be far off."}, "notes": ["The gradients are for atoms at rest. Vzz is the tensor's principal value of largest size. A coupling is the size of eQVzz/h, for the isotope's tabulated quadrupole moment Q (Stone, IAEA, INDC(NDS)-0833, 2021). A site's number counts its element's sites in the structure's order."], "caution": "Some of these results are doubtful; see the notes after them.", "values": {"sites": {"Ag1": {"Vzz_1e21_V_per_m2": 1.04, "asymmetry": 0.0}, "Ag2": {"Vzz_1e21_V_per_m2": null}, "Ag3": {"Vzz_1e21_V_per_m2": 0.8, "asymmetry": 0.0}, "Ag4": {"Vzz_1e21_V_per_m2": 1.87, "asymmetry": 0.0}, "Ga1": {"Vzz_1e21_V_per_m2": -3.79, "asymmetry": 0.0, "isotope": "69Ga", "quadrupole_coupling_size_MHz": 15.7, "highest_NQR_line_MHz": 7.83}, "Ga2": {"Vzz_1e21_V_per_m2": -3.82, "asymmetry": 0.0, "isotope": "69Ga", "quadrupole_coupling_size_MHz": 15.8, "highest_NQR_line_MHz": 7.9}, "Al1": {"Vzz_1e21_V_per_m2": -0.79, "asymmetry": 0.0, "Vzz_axis": "along c", "isotope": "27Al", "quadrupole_coupling_size_MHz": 2.81, "highest_NQR_line_MHz": 0.842}, "Al2": {"Vzz_1e21_V_per_m2": -0.93, "asymmetry": 0.0, "Vzz_axis": "along c", "isotope": "27Al", "quadrupole_coupling_size_MHz": 3.31, "highest_NQR_line_MHz": 0.994}, "Al3": {"Vzz_1e21_V_per_m2": 0.17, "asymmetry": 0.0, "Vzz_axis": "along c", "isotope": "27Al", "quadrupole_coupling_size_MHz": 0.59, "highest_NQR_line_MHz": 0.177}}}, "structure": {"cell": {"a": 2.924, "c": 20.589}, "sites": [["Ag", "1a", 0, 0, 0], ["Ag", "1a", 0, 0, 0.2107], ["Ag", "1b", "1/3", "2/3", 0.3269], ["Ag", "1b", "1/3", "2/3", 0.539], ["Ga", "1a", 0, 0, 0.6524], ["Ga", "1a", 0, 0, 0.8709], ["Al", "1a", 0, 0, 0.4321], ["Al", "1b", "1/3", "2/3", 0.1053], ["Al", "1b", "1/3", "2/3", 0.7611]], "relaxed_in": "r²SCAN", "starting_structure": "a calculated one from the Alexandria database"}, "ground_state": {"method": "r²SCAN", "program": "dft", "energy_above_hull_meV_per_atom": 77, "magnetic_order": "none"}, "notes_on_the_results": {"notes": ["In 10²¹ V/m², Vzz comes out as +0.69 (asymmetry 0.00) at Ag2. That isn't given as a value, since it changes much with the k-points.", "At Al3, a coarser mesh of k-points changes the gradient by 13%.", "By Löwdin's projections, Al1's p orbital along the axis of Vzz holds 0.98 electrons, and the two across it 0.74 each on average; Al2's p orbital along the axis of Vzz holds 0.99 electrons, and the two across it 0.74 each on average; Al3's p orbital along the axis of Vzz holds 0.62 electrons, and the two across it 0.64 each on average. These counts move charge from anions to cations, so they compare only between sites with like neighbours, and to about 0.03 electron. In our tests such counts followed large changes of a gradient, but not always those of about 10%.", "At Ag1, Ag3, Ag4, Ga1 and Ga2, a coarser mesh of k-points may change the gradient by up to a quarter, or by 0.04 × 10²¹ V/m² where it is small."]}, "run_times": {"this_property": ["r²SCAN single point with electric field gradients, 2 runs (9 atoms): 17 s (1,800 k-points) and 19 s (3,136 k-points) on 16 vCPUs (AMD EPYC).", "r²SCAN single point (9 atoms, 867 k-points): 25 s on 4 vCPUs (AMD EPYC).", "Together these used 11 vCPU-minutes."]}}